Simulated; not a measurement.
{"formula": "AcAm3N4", "space_group": "Cmmm", "property": "band gap", "method": {"name": "HSE06, without phonons or spin–orbit coupling", "program": "dft", "known_error": "In our tests HSE06 left no gap in two magnets that are measured to have one of about 1 eV or more."}, "notes": ["The calculation keeps the crystal's symmetry, so it could miss a gap that needs orbitals or charges to order, or atoms to pair.", "The remaining notes are on the crystal's structure and ground state.", "Nearly all the compounds of Am from which the hull is built are copies of like elements' compounds, so a missing competing phase is likelier than usual.", "A partly filled 5f shell has several states in r²SCAN, and a calculation can end in one that is up to 0.1 eV per atom above the lowest, with another gap and another ranking of the magnetic orders. In our tests, r²SCAN's volumes for metals with moments on americium ran from 4 to 15% too large. In our tests against measurement, r²SCAN bound trivalent americium too weakly, by about 0.8 eV for each Am atom, and tetravalent by 0.4. So it can make americium divalent where it really isn't.", "The ground state's moments on americium are the spins alone, without the orbital moments that spin–orbit coupling brings. In trivalent americium, the usual kind, the orbital moment cancels the spin, so americium may really have no moment.", "DFT can miss strong correlation in the 5f bands of americium, so the real states at the Fermi level may be quite different.", "r²SCAN can give a metal moments that are too large, or that the real one lacks, and can choose the wrong order."], "caution": "Some of these results are doubtful; see the notes after them.", "values": {"band_gap_eV": 0.0}, "structure": {"cell": {"a": 7.254, "b": 10.27, "c": 3.615}, "sites": [["Ac", "2a", 0, 0, 0], ["Am", "2b", 0.5, 0, 0], ["Am", "4f", 0.25, 0.25, 0.5], ["N", "4h", 0.2741, 0, 0.5], ["N", "4i", 0, 0.2622, 0]], "relaxed_in": "r²SCAN", "starting_structure": "a guess, made by putting other elements into a known structure and scaling its cell"}, "ground_state": {"method": "r²SCAN", "program": "dft", "energy_above_hull_meV_per_atom": 59, "band_gap_eV": 0.0, "band_gap_with_spin_orbit_eV": 0.0, "magnetic_order": "ferromagnetic"}, "notes_on_the_results": {"notes": ["It isn't counted as a half-metal in HSE06: the minority spin has a gap of 1.22 eV, but the Fermi level lies at or beyond its upper edge.", "HSE06's state is the lower of two that were found with the d or f orbitals filled differently, by 2 meV per atom.", "The remaining notes are on the crystal's structure and ground state.", "Spin–orbit coupling takes the ground state's density of states at the Fermi level from 0.52 to 0.96 per eV per atom. So large a change may come from a sharp peak, and is then unreliable."]}, "run_times": {"this_property": ["HSE06 single point with band energies, 2 runs (8 atoms, 128 k-points, bands at 7 k-points, spin-polarised): 12 to 19 min each on 16 vCPUs (Intel Xeon).", "PBEsol+U single point, 3 runs (8 atoms, 16 k-points, spin-polarised): 10 to 62 s each on 4 vCPUs (Intel Xeon), summing to 83 s.", "PBEsol+U search for the lowest filling of the orbitals (8 atoms, 16 k-points, spin-polarised, light settings): 2.2 min on 4 vCPUs (Intel Xeon).", "HSE06 single point with band energies, with its SCF unconverged, 4 runs (8 atoms, 128 k-points, bands at 7 k-points, spin-polarised): 1.8 to 4.8 min each on 16 vCPUs, summing to 10 min.", "Together these used 11 vCPU-hours."]}}